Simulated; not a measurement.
{"formula": "ZnSiO3", "space_group": "Pbca", "property": "band gap", "method": {"name": "HSE06, without phonons or spin–orbit coupling, but for the values that name the coupling", "program": "dft"}, "notes": ["The remaining notes are on the crystal's structure and ground state.", "The measured crystal that matches it was made under high pressure, and may be only metastable at normal pressure."], "structure": {"cell": {"a": 5.295, "b": 18.203, "c": 9.198}, "sites": [["Zn", "8c", 0.0857, 0.1262, 0.1415], ["Zn", "8c", 0.0889, 0.1237, 0.4852], ["Si", "8c", 0.0951, 0.7251, 0.6643], ["Si", "8c", 0.2186, 0.0272, 0.8339], ["O", "8c", 0.0663, 0.552, 0.715], ["O", "8c", 0.0974, 0.6852, 0.1662], ["O", "8c", 0.1234, 0.6882, 0.5057], ["O", "8c", 0.161, 0.1966, 0.757], ["O", "8c", 0.2114, 0.5675, 0.985], ["O", "8c", 0.2211, 0.5623, 0.3392]], "relaxed_in": "r²SCAN", "starting_structure": "a measured one from the Crystallography Open Database"}, "values": {"band_gap_eV": 5.54, "gap_type": "direct", "valence_top_at": "Γ", "conduction_bottom_at": "Γ", "least_direct_gap_eV": 5.54, "band_gap_with_spin_orbit_eV": 5.54}, "ground_state": {"method": "r²SCAN", "program": "dft", "energy_above_hull_meV_per_atom": 29, "band_gap_eV": 4.2, "magnetic_order": "none"}, "notes_on_the_results": {"notes": ["Spin–orbit coupling doesn't change the gap in r²SCAN on this structure, and so is taken not to change HSE06's."], "on_the_method": {"known_error": "In our tests on crystals other than halides to which it gave 4 to 6 eV, HSE06 missed 14 measured band gaps by 0.4 eV on average, nearly always too narrow, and 28 edges of absorption by as much, either way."}}, "run_times": {"this_property": ["HSE06 single point with band energies (80 atoms, 6 k-points, bands at 7 k-points): 67 s on 32 vCPUs (AMD EPYC).", "r²SCAN+SOC single point with band energies (80 atoms, 12 k-points, with a search for the band edges over many further k-points): 1.8 min on 16 vCPUs (AMD EPYC).", "Together these used 64 vCPU-minutes.", "Of these, the runs added for a study of the band edges with spin–orbit coupling (methods run: r²SCAN+SOC) used 28 vCPU-minutes.", "A calculation may also rest on runs that weren't added for it."]}}